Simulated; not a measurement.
{"formula": "Ta4AlC3", "space_group": "P6_3/mmc", "property": "the elastic constants, and the bulk, shear and Young's moduli", "method": {"name": "small strains, starting from the crystal as relaxed in AM05", "program": "VASP 6.6.1", "run_in": "AM05", "as_run": ["VASP strained the relaxed crystal, in AM05."], "in_general": "The cell is strained slightly along each independent direction, its atoms are relaxed, and the elastic constants are read from the stresses, in the ground state's own method and magnetic order. The moduli are Hill's means for a dense polycrystal at 0 K. They say how a perfect crystal gives at first, and nothing of when it yields or breaks. Our DFT code, VASP or ABINIT gives the forces and stresses, and our own scripts fit the constants to them. Outside our DFT code they also relax the atoms, and they correct VASP's stress for its cutoff.", "caveats": ["Two forms have this group. This is β, with some Ta in trigonal prisms of C, and α is calculated apart."]}, "notes": ["VASP strained the relaxed crystal, in AM05."], "structure": {"cell": {"a": 3.07, "c": 24.498}, "sites": [["Ta", "4f", "1/3", "2/3", 0.0546], ["Ta", "4f", "1/3", "2/3", 0.6589], ["Al", "2c", "1/3", "2/3", 0.25], ["C", "2a", 0, 0, 0], ["C", "4e", 0, 0, 0.1099]], "relaxed_in": "AM05", "starting_structure": "a calculated one from the Materials Project"}, "values": {"bulk_modulus_in_GPa": 254, "shear_modulus_in_GPa": 160, "Young's_modulus_in_GPa": 397}, "notes_on_the_results": {"notes": ["Elastic constants in GPa (atoms relaxed under strains of about 2%, x along a and y in the plane of a and b): C₁₁ = 483, C₁₂ = 141, C₁₃ = 150, C₃₃ = 439, C₄₄ = 155.", "A polycrystal, by Hill's mean: bulk modulus 254 GPa, shear modulus 160 GPa, Young's modulus 397 GPa, Poisson's ratio 0.24."]}, "run_times": {"this_calculation": ["The learned potential PET-OMat, finite-difference Hessian to precondition DFT's relaxation, 4 runs (16 atoms): 10 to 12 s each on 4 vCPUs (AMD EPYC), summing to 45 s.", "VASP, AM05 relaxation in a fixed cell for the elastic constants, 4 runs (16 atoms, 1,083 k-points): from 5.3 min to 32 min (both of those: 3 steps) on 32 vCPUs, summing to 64 min.", "Together these used 34 vCPU-hours."]}}